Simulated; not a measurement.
{"material": "amorphous SiO₂/largely crystalline HfO₂ with an oxide layer of 75% Sc and 25% Gd", "family": "dipole layers between amorphous silica and largely crystalline hafnia", "design": {"dopant": "Sc", "codopant": "Gd", "share": 25}, "added_cations_1e14_per_cm2": {"Gd": 1.81, "Sc": 5.44}, "method": "Learned potentials made this structure. NEP89 quenched the two films, and PET-MAD relaxed them, and then, with every mass set to 25 u, melted the middle of the stack at 5000 K, held it at 3200 K for 4.5 ps, cooled it to 1400 K in 9 ps and then to 100 K, and relaxed it. r²SCAN in VASP at 420 eV (PAW, Γ point, dipole correction) then relaxed it for up to 12 steps, towards 0.12 eV/Å. Atoms tagged 0 stayed where the potentials put them, and those tagged 2 moved as one body. A threshold shift is the vacuum step of a blank, which is the same stack with a layer of HfO₂, less this stack's. The learned potential is poor for open 4f shells, so it melted Y in place of Gd, and only the DFT relaxation tells the two apart. There Gd is trivalent, with its 4f electrons held in the core, so their levels are left out of the gap. Our DFT code has no PAW file of Eu, Gd or Yb with 4f in the core, so VASP calculated these cells. The undoped ones are our DFT code's.", "check_against_measurements": "This method missed its check: for six elements, differences between mean shifts were 0.32 V off, where 0.25 was allowed and predicting no change gives 0.44. That supports a large change's direction, and not its size. The other quantities are unchecked. Measured with Gd alone, in other stacks: about −0.35 V from a cap of unknown dose, though +0.11 V without the gate's silicon overlayer (Caraveo-Frescas et al., Applied Physics Letters, 2012). Measured with Sc alone, in other stacks: −0.05 V for a whole film of its oxide, with fixed charge taken out (Adachi et al., ECS Transactions 11(4), 157, 2007).", "limits": "There is no silicon channel, gate metal or fixed charge, and the layer was put at the interface by hand. The potentials have no explicit long-range electrostatics. PET-MAD's energies favour large dipoles more than r²SCAN's do, so it probably exaggerates differences between layers. The slab's free faces can set its gap. The melt's height is fixed by an assumed volume for each oxide, which the added thickness mostly repeats.", "note": "This is one small glass. Its step scatters from glass to glass by 0.6 to 1.2 V, depending on the layer, so only the mean of many is a prediction. A state's shares are of its weight inside VASP's PAW spheres, and another division would give other shares.", "zero_of_the_shifts": "The blank only adds HfO₂ to HfO₂, which should shift nothing, yet its vacuum step lies 0.26 ± 0.05 V from that of the stack with no layer, for an unknown cause. So the zero of these shifts is unsure by about that much, and those from the blank were mostly more negative than the measured ones.", "threshold_shift_of_all_cells_V": {"mean": -0.302, "standard_error": 0.073, "cells": 128, "mean_from_the_stack_with_no_layer": -0.037}, "r2SCAN": {"vacuum_step_hafnia_less_silica_eV": -0.658, "slab_gap_eV": 3.795, "highest_filled_state_shares": {"O": 0.89, "Si": 0.0, "Hf": 0.1, "Sc": 0.0, "Gd": 0.0}, "lowest_empty_state_shares": {"O": 0.58, "Si": 0.26, "Hf": 0.0, "Sc": 0.01, "Gd": 0.14}, "threshold_shift_V": -0.432, "largest_force_left_eV_per_angstrom": 0.148, "dopants": {"Gd": {"effective_coordination_number": 4.83, "oxygen_bond_angstrom": 2.284, "share_of_its_oxygens_on_Si": 0.82, "share_of_its_oxygens_on_Hf": 0.27}, "Sc": {"effective_coordination_number": 5.05, "oxygen_bond_angstrom": 2.1, "share_of_its_oxygens_on_Si": 0.39, "share_of_its_oxygens_on_Hf": 0.71}}, "Si_O_Si_bridges": 40, "oxygens_on_one_Si": 15, "O_O_bonds": 0}, "structure_from_the_learned_potentials": {"cell_angstrom": [10.5, 10.5, 29.0], "elements": "O O O Si O O Si Si O O O O O O Si O O Si Si O O O Si O O Si Si Si Si O O O Si Si O O O O O O O O O Si O Si O O O O O O Si Si Si O Si O Si O Si O O Si O Si Si O O O O O O O Hf Hf O O O Hf O O O Hf O Hf Hf O O O O Hf O Hf O O Hf O Hf O Hf O O Hf O Hf O O O O O O Hf O O O O Hf Hf Hf O O O O O Hf O Hf O O O Hf Hf Hf O O Hf O Hf O O O O O Sc O Gd Sc O Gd Sc O Sc O O O Sc O O O Sc O O O", "tags": "01010100010011000111100111110000001010000111001100110011100000001111001121211112211112222111111121111222212212222111221122211112121121122122112111111111111111111111", "positions_angstrom": [[1.491, 1.993, 8.861], [2.32, 2.879, 12.433], [9.067, 2.102, 5.356], [4.884, 6.633, 13.678], [9.126, 8.83, 7.513], [2.016, 5.494, 11.68], [10.117, 4.784, 8.237], [3.852, 3.66, 6.524], [1.049, 8.034, 7.58], [5.057, 8.686, 10.163], [8.272, 7.332, 5.513], [5.706, 0.946, 8.082], [7.141, 2.0, 9.906], [0.344, 10.136, 9.098], [5.2, 6.271, 7.139], [8.322, 10.027, 5.318], [3.523, 3.583, 8.085], [0.676, 0.973, 9.921], [1.519, 4.3, 12.63], [10.499, 3.862, 12.181], [9.159, 9.086, 12.335], [2.605, 4.09, 5.612], [10.39, 8.672, 8.516], [1.543, 0.64, 11.267], [9.277, 6.53, 12.355], [9.549, 3.406, 10.905], [6.486, 9.177, 10.702], [9.32, 6.429, 14.018], [1.323, 4.971, 5.987], [8.034, 4.657, 5.709], [4.728, 7.453, 6.133], [4.507, 6.543, 8.586], [7.152, 0.854, 8.834], [3.943, 8.838, 6.429], [2.702, 7.536, 10.169], [4.949, 4.838, 6.435], [9.883, 4.574, 9.812], [9.481, 3.463, 7.533], [6.614, 1.457, 5.637], [8.233, 0.871, 7.615], [0.058, 4.29, 5.247], [7.306, 9.893, 9.516], [1.503, 4.616, 14.182], [3.96, 7.921, 9.257], [1.112, 4.947, 7.615], [1.286, 8.006, 5.967], [9.943, 1.936, 10.315], [4.004, 2.177, 10.329], [4.82, 10.1, 6.002], [6.773, 6.34, 7.4], [8.203, 3.268, 11.768], [9.862, 7.872, 9.913], [9.26, 3.594, 5.916], [5.319, 1.043, 6.492], [3.036, 2.516, 9.174], [4.085, 6.901, 12.307], [1.615, 1.442, 12.74], [9.29, 6.03, 7.598], [9.034, 8.709, 5.889], [0.013, 8.662, 5.239], [8.076, 6.075, 6.516], [2.578, 8.879, 5.579], [1.52, 6.485, 5.49], [8.101, 0.973, 5.992], [7.365, 7.854, 11.142], [2.566, 7.056, 11.728], [9.02, 7.81, 11.335], [1.669, 8.095, 12.502], [3.565, 8.89, 8.008], [4.25, 2.17, 6.096], [2.373, 0.552, 13.873], [8.312, 10.145, 14.764], [6.932, 5.416, 23.054], [7.299, 3.896, 16.798], [4.22, 5.654, 23.154], [2.886, 8.821, 19.208], [2.0, 1.37, 17.287], [1.308, 10.284, 19.717], [1.167, 8.505, 18.127], [4.337, 1.751, 23.194], [8.244, 0.302, 23.196], [3.882, 9.988, 18.018], [7.02, 3.816, 19.702], [5.809, 0.079, 17.574], [8.948, 8.998, 17.587], [7.002, 7.344, 22.368], [1.438, 3.61, 21.585], [5.298, 7.366, 23.587], [0.018, 3.534, 23.174], [2.897, 8.692, 15.826], [3.868, 6.257, 14.929], [0.863, 2.432, 18.471], [2.44, 6.906, 20.154], [2.853, 5.572, 18.707], [8.386, 1.401, 20.872], [5.531, 8.036, 14.255], [9.594, 9.124, 22.989], [2.149, 6.109, 16.945], [6.251, 4.916, 18.124], [7.494, 1.088, 17.147], [9.27, 0.435, 16.313], [8.061, 8.102, 23.761], [8.347, 6.226, 21.223], [9.21, 5.153, 22.748], [5.727, 2.0, 21.761], [10.106, 9.24, 19.25], [2.751, 2.16, 22.112], [4.93, 5.441, 21.339], [9.827, 0.956, 18.365], [2.366, 5.066, 22.591], [3.015, 0.043, 23.353], [8.519, 9.057, 21.279], [6.422, 3.922, 21.606], [5.945, 5.421, 13.538], [3.351, 9.547, 21.03], [1.96, 3.865, 19.608], [10.293, 6.813, 23.234], [4.21, 8.98, 22.824], [7.878, 7.402, 16.842], [6.206, 4.054, 14.988], [4.667, 3.701, 23.668], [5.528, 0.061, 23.314], [8.055, 3.341, 22.652], [9.559, 3.717, 18.652], [10.274, 7.356, 19.855], [9.259, 5.741, 19.43], [4.349, 4.467, 18.136], [9.422, 1.845, 22.531], [4.091, 7.283, 18.27], [0.242, 0.396, 23.141], [9.524, 6.184, 17.258], [2.861, 0.236, 15.945], [6.864, 0.161, 21.688], [4.573, 7.636, 16.325], [0.508, 9.874, 15.75], [2.913, 7.394, 23.05], [1.724, 0.264, 21.62], [7.446, 6.466, 18.702], [1.33, 6.871, 21.842], [5.835, 8.815, 21.421], [0.447, 1.931, 20.938], [0.033, 5.102, 21.107], [0.872, 8.84, 21.957], [6.435, 0.556, 19.465], [2.706, 4.53, 15.69], [8.105, 7.31, 14.737], [6.24, 2.061, 11.762], [7.306, 9.032, 13.61], [6.127, 6.166, 16.445], [0.43, 9.438, 13.577], [9.11, 2.865, 13.701], [4.754, 0.701, 15.97], [1.082, 7.786, 16.298], [6.393, 10.206, 11.99], [0.108, 7.248, 14.593], [6.257, 8.739, 16.911], [9.632, 4.187, 16.556], [6.991, 2.623, 13.861], [1.067, 3.76, 16.956], [4.401, 3.564, 15.326], [7.999, 1.922, 18.984], [9.116, 4.871, 14.53], [9.503, 2.326, 15.646], [0.056, 1.401, 13.226]]}, "structure_after_r2SCAN": {"cell_angstrom": [10.5, 10.5, 29.0], "elements": "O O O Si O O Si Si O O O O O O Si O O Si Si O O O Si O O Si Si Si Si O O O Si Si O O O O O O O O O Si O Si O O O O O O Si Si Si O Si O Si O Si O O Si O Si Si O O O O O O O Hf Hf O O O Hf O O O Hf O Hf Hf O O O O Hf O Hf O O Hf O Hf O Hf O O Hf O Hf O O O O O O Hf O O O O Hf Hf Hf O O O O O Hf O Hf O O O Hf Hf Hf O O Hf O Hf O O O O O Sc O Gd Sc O Gd Sc O Sc O O O Sc O O O Sc O O O", "tags": "01010100010011000111100111110000001010000111001100110011100000001111001121211112211112222111111121111222212212222111221122211112121121122122112111111111111111111111", "positions_angstrom": [[1.491, 1.993, 8.861], [2.231, 2.982, 12.358], [9.067, 2.102, 5.356], [4.778, 6.781, 13.614], [9.126, 8.83, 7.513], [1.901, 5.552, 11.587], [10.117, 4.784, 8.237], [3.852, 3.66, 6.524], [1.049, 8.034, 7.58], [4.989, 8.7, 10.159], [8.272, 7.332, 5.513], [5.706, 0.946, 8.082], [7.136, 2.006, 9.888], [0.317, 10.152, 9.088], [5.2, 6.271, 7.139], [8.322, 10.027, 5.318], [3.523, 3.583, 8.085], [0.626, 0.999, 9.902], [1.428, 4.396, 12.59], [10.407, 3.942, 12.163], [9.07, 9.164, 12.212], [2.605, 4.09, 5.612], [10.39, 8.672, 8.516], [1.482, 0.686, 11.254], [9.22, 6.584, 12.27], [9.492, 3.454, 10.877], [6.429, 9.188, 10.651], [9.217, 6.55, 13.921], [1.323, 4.971, 5.987], [8.034, 4.657, 5.709], [4.728, 7.453, 6.133], [4.507, 6.543, 8.586], [7.152, 0.854, 8.834], [3.943, 8.838, 6.429], [2.614, 7.548, 10.078], [4.949, 4.838, 6.435], [9.869, 4.615, 9.8], [9.481, 3.463, 7.533], [6.614, 1.457, 5.637], [8.233, 0.871, 7.615], [0.058, 4.29, 5.247], [7.278, 9.877, 9.47], [1.439, 4.753, 14.131], [3.924, 7.913, 9.247], [1.112, 4.947, 7.615], [1.286, 8.006, 5.967], [9.912, 1.991, 10.278], [3.993, 2.212, 10.339], [4.82, 10.1, 6.002], [6.773, 6.34, 7.4], [8.119, 3.351, 11.686], [9.837, 7.871, 9.871], [9.26, 3.594, 5.916], [5.319, 1.043, 6.492], [3.018, 2.537, 9.184], [3.943, 6.982, 12.254], [1.54, 1.548, 12.693], [9.29, 6.03, 7.598], [9.034, 8.709, 5.889], [0.013, 8.662, 5.239], [8.076, 6.075, 6.516], [2.578, 8.879, 5.579], [1.52, 6.485, 5.49], [8.101, 0.973, 5.992], [7.299, 7.863, 11.075], [2.44, 7.108, 11.644], [8.956, 7.851, 11.262], [1.513, 8.162, 12.349], [3.565, 8.89, 8.008], [4.25, 2.17, 6.096], [2.303, 0.67, 13.815], [8.301, 10.315, 14.592], [6.783, 5.709, 22.832], [7.141, 4.085, 16.7], [4.071, 5.946, 22.932], [2.771, 9.022, 19.048], [1.968, 1.526, 17.242], [1.202, 10.564, 19.51], [1.08, 8.76, 17.992], [4.187, 2.043, 22.971], [8.095, 0.594, 22.974], [3.82, 9.95, 17.679], [6.861, 4.104, 19.5], [5.695, 0.333, 17.347], [8.872, 9.214, 17.429], [6.852, 7.636, 22.146], [1.289, 3.902, 21.363], [5.149, 7.659, 23.365], [-0.132, 3.826, 22.951], [2.734, 8.793, 15.626], [3.797, 6.436, 14.902], [0.769, 2.602, 18.348], [2.332, 7.188, 19.971], [2.798, 5.784, 18.593], [8.231, 1.687, 20.653], [5.418, 8.21, 14.133], [9.445, 9.416, 22.767], [1.959, 6.253, 16.913], [6.094, 5.19, 17.932], [7.398, 1.251, 16.94], [9.193, 0.607, 16.173], [7.911, 8.394, 23.538], [8.198, 6.519, 21.001], [9.061, 5.446, 22.526], [5.578, 2.292, 21.538], [9.998, 9.506, 19.08], [2.601, 2.452, 21.89], [4.781, 5.733, 21.117], [9.711, 1.179, 18.192], [2.217, 5.358, 22.369], [2.866, 0.335, 23.131], [8.37, 9.35, 21.057], [6.273, 4.214, 21.384], [5.87, 5.602, 13.435], [3.221, 9.858, 20.811], [1.865, 4.106, 19.425], [10.144, 7.106, 23.012], [4.06, 9.273, 22.601], [7.773, 7.625, 16.696], [6.141, 4.225, 14.855], [4.518, 3.993, 23.446], [5.379, 0.354, 23.092], [7.906, 3.633, 22.43], [9.458, 3.964, 18.505], [10.167, 7.624, 19.696], [9.158, 6.012, 19.243], [4.205, 4.656, 17.834], [9.272, 2.138, 22.308], [4.05, 7.415, 18.127], [0.093, 0.688, 22.919], [9.456, 6.432, 17.097], [2.708, 0.343, 15.868], [6.715, 0.453, 21.466], [4.483, 7.931, 16.208], [0.44, 10.081, 15.667], [2.764, 7.686, 22.827], [1.574, 0.556, 21.398], [7.357, 6.707, 18.502], [1.18, 7.163, 21.62], [5.685, 9.107, 21.198], [0.309, 2.218, 20.713], [-0.103, 5.388, 20.897], [0.722, 9.132, 21.734], [6.237, 0.872, 19.236], [2.678, 4.682, 15.652], [8.009, 7.464, 14.598], [6.113, 2.132, 11.708], [7.234, 9.158, 13.512], [6.054, 6.418, 16.284], [0.345, 9.555, 13.481], [9.003, 2.979, 13.629], [4.588, 0.911, 15.796], [0.94, 7.902, 16.219], [6.32, 10.257, 11.9], [-0.002, 7.375, 14.491], [6.208, 8.997, 16.71], [9.584, 4.384, 16.439], [6.9, 2.763, 13.783], [0.98, 3.866, 16.808], [4.344, 3.738, 15.127], [7.845, 2.211, 18.752], [8.974, 5.008, 14.44], [9.409, 2.508, 15.556], [-0.022, 1.517, 13.158]]}, "run_times": ["melt and quench of 2 cells with the learned potential PET-MAD, 64 runs (164 atoms): 2,049 to 6,253 s each on 4 vCPUs (AMD EPYC, Intel Xeon).", "r²SCAN relaxation in VASP, 128 runs (164 atoms): 1,185 to 4,456 s each on 16 vCPUs (AMD EPYC, Intel Xeon).", "HSE06 single point in VASP, 4 runs (164 atoms): 1,251 to 1,996 s each on 16 vCPUs (AMD EPYC, Intel Xeon)."]}